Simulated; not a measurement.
{"series": "Loss of CO from MCp(CO)(py) as a neutral molecule, in the gas", "what_changes": "the central atom, M", "about": "These values are gathered from the members' own records, and the series may have further members that aren't given here. A pair of members is compared in the methods that have both. The methods disagree on it if two put it in opposite orders, each by more than any stated margin, and it's otherwise too close to tell if one is within that margin. Signs are counted likewise. A percentage is null where the mean size is within the margin. Agreement between methods doesn't show that they're right.", "quantities": [{"quantity": "the reaction's enthalpy at 298 K, in kJ/mol", "methods_and_checks": ["Single points, in Gaussian bases, on PBE0-D3(BJ) structures, with shared vibrational and spin–orbit terms. CCSD(T) is in a triple-zeta basis, with MP2's correction to quadruple zeta. A member may never have been made. The check that follows covers only the members that are marked as within it. On 25 measured binding enthalpies of neutral ligands (mostly CO on transition metals, and amines and ethers on group 13), ωB97M-V is off by a mean of 13 kJ/mol (12%), and misses the marks that were set beforehand."], "members": [{"member": "CoCp(CO)(py)", "note": "It's within the check. The methods disagree on the spin of CoCp(CO)(py): the singlet is lower in r²SCAN-D4 and ωB97M(2). Every value is for the triplet.", "ωB97M-V": 99.6, "PBE0-D3(BJ)": 118.1, "r²SCAN-D4": 137.9, "ωB97M(2)": 123.1}, {"member": "RhCp(CO)(py)", "ωB97M-V": 119.7, "PBE0-D3(BJ)": 145.6, "r²SCAN-D4": 164.3, "ωB97M(2)": 115.0, "CCSD(T)": 108.6}, {"member": "IrCp(CO)(py)", "ωB97M-V": 101.4, "PBE0-D3(BJ)": 137.8, "r²SCAN-D4": 165.6, "ωB97M(2)": 104.0, "CCSD(T)": 100.4}], "agreement": {"margin": 4.0, "all methods": {"on_each_member's_sign": {"agree": 3, "disagree": 0}, "on_each_pair's_order": {"agree": 0, "disagree": 2, "too_close_to_tell": 1}}, "PBE0-D3(BJ) against ωB97M-V": {"on_each_member's_sign": {"agree": 3, "disagree": 0}, "on_each_pair's_order": {"agree": 2, "disagree": 0, "too_close_to_tell": 1}, "mean_difference": 26.9, "mean_absolute_difference_as_percent_of_the_mean_size": 25.2, "mean_absolute_difference_in_changes_between_members_as_percent_of_their_mean_size": 89.1}, "r²SCAN-D4 against ωB97M-V": {"on_each_member's_sign": {"agree": 3, "disagree": 0}, "on_each_pair's_order": {"agree": 1, "disagree": 0, "too_close_to_tell": 2}, "mean_difference": 49.0, "mean_absolute_difference_as_percent_of_the_mean_size": 45.9, "mean_absolute_difference_in_changes_between_members_as_percent_of_their_mean_size": 128.9}, "ωB97M(2) against ωB97M-V": {"on_each_member's_sign": {"agree": 3, "disagree": 0}, "on_each_pair's_order": {"agree": 1, "disagree": 1, "too_close_to_tell": 1}, "mean_difference": 7.13, "mean_absolute_difference_as_percent_of_the_mean_size": 9.6, "mean_absolute_difference_in_changes_between_members_as_percent_of_their_mean_size": 140.3}, "CCSD(T) against ωB97M-V": {"on_each_member's_sign": {"agree": 2, "disagree": 0}, "on_each_pair's_order": {"agree": 1, "disagree": 0}, "mean_difference": -6.05, "mean_absolute_difference_as_percent_of_the_mean_size": 5.5, "mean_absolute_difference_in_changes_between_members_as_percent_of_their_mean_size": 55.2}}}, {"quantity": "the length of the bond that breaks, in Å", "methods_and_checks": ["Relaxed in PBE0-D3(BJ), in the DFT code. On 33 measured gas-phase bond lengths, PBE0-D3(BJ) is off by a mean of 0.009 Å (0.5%), and passes the marks that were set beforehand."], "members": [{"member": "CoCp(CO)(py)", "PBE0-D3(BJ)": 1.787}, {"member": "RhCp(CO)(py)", "PBE0-D3(BJ)": 1.812}, {"member": "IrCp(CO)(py)", "PBE0-D3(BJ)": 1.81}]}]}